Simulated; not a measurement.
{"formula": "W2MoSe2S4", "space_group": "P3m1", "property": "dielectric response", "method": {"name": "r²SCAN perturbation theory for the field, and r²SCAN+rVV10 finite displacements for the vibrations, at 0 K", "program": "dft", "known_error": "In our tests against measurements, in r²SCAN, electronic permittivities over 5, in transition metals' compounds, were typically 16% too high (12 crystals), and static ones under 20 in those compounds were 13% off (10, mostly measured at room temperature)."}, "notes": ["In our tests on crystals that have gaps under 1.5 eV and no Pb or Bi, the electronic permittivity was up to 40% off.", "The indices and the reflectance, at normal incidence, hold well below the gap and above the vibrations, and the polarisability is by Clausius and Mossotti's relation. A single permittivity is a mean over directions, and the single index and the reflectance follow from the mean electronic permittivity. The principal indices are listed lowest first, and the birefringence is their spread.", "Tensors have x along a and y in the plane of a and b, and a Born tensor is that of the atom at its site's listed position, with a row for each direction of the field. An element's sites are numbered in the structure's order.", "The listed frequencies are harmonic, at Γ and transverse, with each degenerate set given once. Stability away from Γ wasn't calculated.", "The values leave out spin–orbit coupling."], "caution": "Some of these results are doubtful; see the notes after them.", "values": {"static_permittivity": 11.0, "electronic_permittivity": 10.9, "ionic_permittivity": 0.12, "refractive_index": 3.3, "principal_refractive_indices": [2.259, 3.716, 3.716], "birefringence": 1.457, "reflectance_below_the_gap": 0.286, "electronic_polarisability_Å3_per_formula_unit": 32.1, "static_permittivity_tensor": [[14.0, 0, 0], [0, 14.0, 0], [0, 0, 5.12]], "electronic_permittivity_tensor": [[13.8, 0, 0], [0, 13.8, 0], [0, 0, 5.1]], "born_charges_e": [{"site": "W1", "mean": -0.33, "tensor": [[-0.36, 0, 0], [0, -0.36, 0], [0, 0, -0.27]]}, {"site": "W2", "mean": -0.37, "tensor": [[-0.38, 0, 0], [0, -0.38, 0], [0, 0, -0.34]]}, {"site": "Mo", "mean": -1.31, "tensor": [[-1.73, 0, 0], [0, -1.73, 0], [0, 0, -0.47]]}, {"site": "Se1", "mean": 0.65, "tensor": [[0.86, 0, 0], [0, 0.86, 0], [0, 0, 0.22]]}, {"site": "Se2", "mean": 0.65, "tensor": [[0.86, 0, 0], [0, 0.86, 0], [0, 0, 0.23]]}, {"site": "S1", "mean": 0.18, "tensor": [[0.19, 0, 0], [0, 0.19, 0], [0, 0, 0.16]]}, {"site": "S2", "mean": 0.19}, {"site": "S3", "mean": 0.17, "tensor": [[0.18, 0, 0], [0, 0.18, 0], [0, 0, 0.15]]}, {"site": "S4", "mean": 0.17, "tensor": [[0.18, 0, 0], [0, 0.18, 0], [0, 0, 0.13]]}], "infrared_active_frequencies_cm-1": [4, 21, 33, 37, 172, 247, 292, 293, 294, 350, 350, 362, 420, 422, 432, 435], "permittivity_that_each_adds": [0.0, 0.0, 0.0, 0.0, 0.0, 0.0, 0.0, 0.0, 0.11, 0.01, 0.0, 0.0, 0.0, 0.0, 0.0, 0.0], "other_optical_frequencies_cm-1": [], "highest_polar_longitudinal_frequency_cm-1": 435}, "structure": {"cell": {"a": 3.21, "c": 19.653}, "sites": [["W", "1a", 0, 0, 0], ["W", "1b", "1/3", "2/3", 0.3163], ["Mo", "1a", 0, 0, 0.6433], ["Se", "1b", "1/3", "2/3", 0.5572], ["Se", "1b", "1/3", "2/3", 0.7293], ["S", "1a", 0, 0, 0.2375], ["S", "1a", 0, 0, 0.3951], ["S", "1b", "1/3", "2/3", 0.0788], ["S", "1b", "1/3", "2/3", 0.9212]], "relaxed_in": "r²SCAN+rVV10", "starting_structure": "a calculated one from the Alexandria database"}, "ground_state": {"method": "r²SCAN+rVV10", "program": "dft", "energy_above_hull_meV_per_atom": 20, "magnetic_order": "none"}, "notes_on_the_results": {"notes": ["The least direct gap is only 1.27 eV in r²SCAN+rVV10, whose gaps are usually too narrow, so the electronic permittivity and the figures that grow with it may be too large. In our tests r²SCAN's ε∞ was 7% above measurement in GaAs, but 29% in Cu₂O, whose band edge has d states.", "Of the 0.12 that the ions add to the mean permittivity, 0.11 comes from the vibration at 294 cm⁻¹ (kinetic energy 62% Mo and 38% Se). The polar vibrations' mean frequency, weighted by what each adds and taken over inverse squares, is 300 cm⁻¹. That leaves out those under 294 cm⁻¹, which together add under 0.01.", "The lowest optical vibration's kinetic energy is 38% W, 31% Se, 18% Mo and 13% S, and the highest one's 75% S and 25% W.", "The lowest frequency is too near zero to tell whether the crystal would distort, since for such a vibration a real one under 20 cm⁻¹ can't be told from an imaginary one.", "In this method a strain lowers the structure's energy, so it is mechanically unstable, and these values are for it undistorted.", "The remaining notes are on the crystal's structure and ground state.", "At its size, the gap in r²SCAN+rVV10 is typically 20 to 40% too narrow, by our tests, and can be under half the real one."]}, "run_times": {"this_property": ["r²SCAN+rVV10 finite-difference Γ-point phonons with their ground state (9 atoms, 200 k-points): 2.7 min on 16 vCPUs (Intel Xeon).", "r²SCAN DFPT permittivity and Born charges with their ground state (9 atoms, 200 k-points, further k-points of its own for the field's response): 23 s on 16 vCPUs (Intel Xeon).", "Together these used 49 vCPU-minutes."]}}